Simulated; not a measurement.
{"formula": "K2ReBr6", "space_group": "C2/m", "property": "band gap", "method": {"name": "HSE06, without phonons or spin–orbit coupling", "program": "dft", "known_error": "In our one test on a magnet of a 4d or 5d metal HSE06's gap was about 2 eV wider than the measured one, and in 44 magnetic insulators of 3d metals it missed by 0.7 eV on average."}, "notes": ["Whether the gap is direct is judged in the zone of the magnetic cell, which is twice as large as the crystal's primitive cell and folds its bands.", "Excitations within a partly filled d shell can absorb light far below this gap.", "Spin–orbit coupling, which is left out, may change this gap.", "The remaining notes are on the crystal's structure and ground state.", "The magnetic orders were compared without spin–orbit coupling, which is strong on Re, and can change which is lowest.", "r²SCAN+rVV10 can choose the wrong magnetic order, or give one to a crystal that really has none."], "structure": {"cell": {"a": 12.493, "b": 7.272, "c": 7.436, "beta": 126.03}, "sites": [["K", "4i", 0.2483, 0, 0.7467], ["Re", "2a", 0, 0, 0], ["Br", "4i", 0.2455, 0, 0.2988], ["Br", "8j", 0.0291, 0.2435, 0.7913]], "relaxed_in": "r²SCAN+rVV10", "starting_structure": "a calculated one from the Open Quantum Materials Database"}, "values": {"band_gap_eV": 2.65, "gap_type": "indirect", "least_direct_gap_eV": 2.77, "band_gap_with_spin_orbit_eV": null}, "ground_state": {"method": "r²SCAN+rVV10", "program": "dft", "energy_above_hull_meV_per_atom": 0, "band_gap_eV": 1.66, "band_gap_with_spin_orbit_eV": 1.49, "magnetic_order": "antiferromagnetic"}, "notes_on_the_results": {"notes": ["HSE06 with spin–orbit coupling isn't set up here for magnets. The change that the coupling makes in r²SCAN+rVV10 would leave a gap of 2.47 eV, but what it does to this partly filled shell there needn't hold in HSE06."]}, "run_times": {"this_property": ["HSE06 single point with band energies (18 atoms, 18 k-points, bands at 8 k-points, spin-polarised): 75 s on 16 vCPUs (Intel Xeon)."]}}